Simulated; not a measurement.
{"formula": "Ti2VZnN", "space_group": "P4/mmm", "property": "Bader charges", "method": {"name": "r²SCAN, with Bader's analysis of the density", "program": "our DFT code", "known_error": "In our tests on over 100 crystals, our DFT code's and VASP's mean charges of an element differed by 0.01 e in the median, and by about 0.3 e at most, in perchlorates, where our DFT code's match a calculation with all the electrons."}, "notes": ["A Bader charge is not an oxidation state: in a salt it's usually smaller, and in an alloy it also counts how the atoms share the space.", "Our own script averages the atoms' charges, and gives any maximum of the density on a bond between two like atoms of a non-metal or metalloid to those atoms.", "Electrons between the atoms, as in an electride, count as an atom's unless the density has a maximum there."], "caution": "The crystal's structure or ground state is in some doubt; see the notes after the results.", "structure": {"cell": {"a": 4.115, "c": 3.902}, "sites": [["Ti", "2e", 0, 0.5, 0.5], ["V", "1a", 0, 0, 0], ["Zn", "1c", 0.5, 0.5, 0], ["N", "1b", 0, 0, 0.5]], "relaxed_in": "r²SCAN", "starting_structure": "a calculated one from the Alexandria database"}, "values": {"mean_charges_e": {"Ti": 1.29, "V": 0.78, "Zn": -1.33, "N": -2.03}, "mean_basin_volumes_Å3": {"Ti": 10.9, "V": 12.5, "Zn": 20.8, "N": 11.0}}, "ground_state": {"method": "r²SCAN", "program": "our DFT code", "energy_above_hull_meV_per_atom": 40, "magnetic_order": "antiferromagnetic"}, "notes_on_the_results": {"notes": ["The remaining notes are on the crystal's structure and ground state.", "Only some starts reach its moments, and DFT often gives such a metal moments that the real one lacks, so this one's may not be real."]}, "run_times": {"this_property": ["Our DFT code, r²SCAN single point with Bader charges (10 atoms, 648 k-points, spin-polarised): 58 s on 4 vCPUs (Intel Xeon)."]}}